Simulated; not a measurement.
{"formula": "SiC", "crystal": "3C-SiC", "space_group": "F-43m", "property": "how much a point defect lowers the lattice thermal conductivity", "of": {"defect": "I on C's site", "site": "4c (0.25, 0.25, 0.25)", "charge": 1, "unpaired_electrons": 0, "guest's_distance_from_that_site_in_r²SCAN_Å": 0.0, "masses_amu": {"I": 126.9, "C": 12.0}, "1e20_per_cm3_as_percent_of_the_atoms": 0.1}, "series": ["Defects on C's site in 3C-SiC, at a charge of +1, as scatterers of heat", "I on C's site in 3C-SiC, at each charge, as a scatterer of heat", "I on C's site in different crystals, at a charge of +1, as a scatterer of heat"], "method": {"programs": "VASP 6.6.1 for the forces, phono3py 4.13 for three-phonon scattering and the Boltzmann equation, FourPhonon 1.3 for four-phonon scattering, and our own scripts for the sum over the three lowest branches, isotope scattering (by Tamura's formula), relaxations, force constants and T-matrix", "steps": ["The defect's spin and starting structure were taken from a separate search of ours in VASP, among several structures. By that search's energies in r²SCAN, set against HSE06's band edges, this is its stable charge for Fermi levels from 1.77 to 2.19 eV above the valence-band top, in a gap of 2.23 eV.", "It was relaxed in r²SCAN in supercells of 64 and 216 sites, and from r²SCAN's structure in HSE06 and in PBEsol in 64, each at that method's own lattice constants, in a uniform background charge. Since one k-point can distort a defect in the small supercell, r²SCAN relaxed it there with 4 symmetric ones, and the force that one alone then leaves was taken out of the other two methods' relaxations. Its distances and stretching constants are given for the large supercell in r²SCAN, and for the small one in the other two.", "In each of those, force constants were calculated for the guest and its first neighbours, and for any far-moved or spin-bearing atoms and their neighbours, by moves of ±0.02 Å, with symmetry used for equivalent atoms. HSE06 and PBEsol take the change from the small supercell to the large one from r²SCAN. Further out, to about 8 Å, the change in the force constants comes from the defect's strain and the pure crystal's third-order constants.", "Each phonon's rate of scattering is the T-matrix's, which holds to all orders for one defect in an endless crystal (after Mingo and others, 2010). It's averaged over the defect's orientations, multiplied by the concentration, and added to the phonon's other rates. A rate that is given for a frequency is a weighted mean over the phonons within about 12% of it, each scaled to it as the fourth power (or within about 20% and as the square, for the pure crystal's). So near a sharp resonance it can be far from the rate at that very frequency. Mass and bonds interfere, so their separate parts don't add up to the whole. A resonance here is a frequency at which one scattering channel's phase shift rises through an odd multiple of π/2, where that channel scatters as strongly as it can. It may be sharp or very broad, and is counted only if the shift goes on by at least 0.1π before it falls back. The shifts are found with the crystal's spectrum smoothed over about 0.2% of its highest frequency, so a resonance that needs a sharper feature of that spectrum, such as a flat band's edge, isn't counted. In 200 tests on coarser grids of frequencies and wavevectors, 96% gave the same result within 3%. In the others the lowest resonance moved by up to 60%, or was found on only one grid.", "The pure crystal was relaxed in each method, at 0 K and with no thermal expansion. HSE06's was relaxed in r²SCAN with the hybrid's change in the forces and stress added, as found in a supercell of 64 atoms.", "Its harmonic force constants come from moving each atom by ±0.02 Å, in r²SCAN in a supercell of 216 atoms. HSE06's and PBEsol's are those, plus the method's own difference from r²SCAN in 64 atoms. Each supercell has one k-point, away from Γ, and a cutoff of 420 eV. The dipoles' long-range part has VASP's Born charges in PBEsol, and the electronic permittivity in r²SCAN from our DFT code. It's multiplied by 1.02 in HSE06 and 0.92 in PBEsol, as fitted to their distant force constants.", "Its third- and fourth-order constants were fitted to the forces in small, randomly shaken supercells, in r²SCAN and in PBEsol. HSE06 has no fit of its own. It takes r²SCAN's, with the third order multiplied by 1.02, the ratio of the two methods' cubic forces in one shaken supercell.", "The conductivity is the lattice's alone, with three-phonon, four-phonon and natural isotope scattering, and is a mean over directions unless one is named. Relaxation times were summed over a mesh of 29,791 wavevectors, except in the three lowest branches, which our own script summed over 6,000 distinct ones that crowd towards Γ. There the three- and four-phonon rates are interpolated, with the three-phonon ones near Γ calculated on meshes two and four times as fine. For longer waves than were calculated, both are taken to fall as the square of the frequency. What the full solution of the Boltzmann equation adds to the relaxation times' result was taken from a mesh of 9,261 wavevectors, and the tunnelling between branches was added."], "known_error": "This method missed our pass mark against measurements at 300 K. For 11 impurities that give few free carriers, r²SCAN's added thermal resistivity is typically off by a factor of 1.6, either way, where the mark was 1.5. The worst three are off by 2.5 to 3, and the conductivity itself typically by 22%. Of 21 pairs of their samples that differ clearly, 15 are in the right order. A twelfth impurity gave no result. It's much worse for dopants that give free carriers. For five in Si, 3C-SiC and GaN, the measured added resistivity is typically four times r²SCAN's, and can be far more, probably because the carriers' own scattering is left out. So these values aren't those of a crystal with that many free carriers. The change in the force constants is cut off beyond the nearest atoms, in every method alike. Against r²SCAN's own forces for a frozen sound wave, on ten dopants, that put the bonds' part of the scattering off by about 10% in the middle of the acoustic band, and by a typical factor of 1.5 (2.7 at worst) at the lowest frequencies tested, either way. Against published calculations of 12 defects, r²SCAN's added resistivity is within 40% for nine. For three shallow dopants it's about two to four times smaller than theirs, which we haven't explained."}, "results": {"r²SCAN": {"mean_conductivity_at_300_K_without_free_carriers_W_per_m_K": {"pure": 477, "1e17 per cm³": 474, "1e18 per cm³": 453, "1e19 per cm³": 359, "1e20 per cm³": 159, "1e21 per cm³": 39.8}, "defects_per_cm3_that_lower_it_by": {"a tenth": 2.6e+18, "half": 4.1e+19}, "with_1e20_defects_per_cm3": {"fall_at_300_K_percent": 67, "added_thermal_resistivity_at_300_K_m_K_per_kW": 4.2, "conductivity_at_300_K_with_part_of_the_scattering_W_per_m_K": {"the change of mass alone": 168, "the change of the bonds alone": 235}, "other_conductivities_W_per_m_K": {"at 200 K": {"pure": 921, "with_defects": 197}, "at 400 K": {"pure": 317, "with_defects": 135}, "at 600 K": {"pure": 190, "with_defects": 103}, "with boundaries that limit free paths to 20 nm, at 300 K": {"pure": 37.9, "with_defects": 29.3}, "with boundaries that limit free paths to 100 nm, at 300 K": {"pure": 115, "with_defects": 63.3}, "with boundaries that limit free paths to 1000 nm, at 300 K": {"pure": 282, "with_defects": 98.9}}, "below_which_half_of_the_heat_is_carried_by_relaxation_times_at_300_K": {"frequency_THz": {"pure": 5.7}, "free_path_nm": {"pure": 470}}, "mean_scattering_rates_of_phonons_at_300_K_per_ns": {"2 THz": {"by_the_defects": 3.2, "by_their_mass_alone": 1.5, "by_their_bonds_alone": 0.14, "in_the_pure_crystal": 1.9}, "3 THz": {"by_the_defects": 490, "by_their_mass_alone": 13, "by_their_bonds_alone": 0.98, "in_the_pure_crystal": 9.2}, "4 THz": {"by_the_defects": 100, "by_their_mass_alone": 110, "by_their_bonds_alone": 7.9, "in_the_pure_crystal": 8.1}, "6 THz": {"by_the_defects": 51, "by_their_mass_alone": 270, "by_their_bonds_alone": 110, "in_the_pure_crystal": 25}, "8 THz": {"by_the_defects": 97, "by_their_mass_alone": 79, "by_their_bonds_alone": 93, "in_the_pure_crystal": 28}, "12 THz": {"by_the_defects": 110, "by_their_mass_alone": 75, "by_their_bonds_alone": 110, "in_the_pure_crystal": 100}}}, "lowest_resonance": {"frequency_THz": 3.2}, "the_guest's_neighbours": [{"to": "4 Si", "distance_Å": 2.44, "stretching_constant_eV_per_Å2": 8.1}], "C's_neighbours_in_the_pure_crystal": [{"to": "4 Si", "distance_Å": 1.89, "stretching_constant_eV_per_Å2": 10.0}], "principal_stiffnesses_against_moving_that_atom_alone_eV_per_Å2": {"I": [19.0, 19.0, 19.0], "C in the pure crystal": [25.4, 25.4, 25.4]}}, "HSE06": {"mean_conductivity_at_300_K_without_free_carriers_W_per_m_K": {"pure": 517, "1e17 per cm³": 512, "1e18 per cm³": 485, "1e19 per cm³": 373, "1e20 per cm³": 161, "1e21 per cm³": 40.7}, "defects_per_cm3_that_lower_it_by": {"a tenth": 1.9e+18, "half": 3.5e+19}, "with_1e20_defects_per_cm3": {"fall_at_300_K_percent": 69, "added_thermal_resistivity_at_300_K_m_K_per_kW": 4.3, "conductivity_at_300_K_with_part_of_the_scattering_W_per_m_K": {"the change of mass alone": 174, "the change of the bonds alone": 248}, "other_conductivities_W_per_m_K": {"at 200 K": {"pure": 986, "with_defects": 198}, "at 400 K": {"pure": 344, "with_defects": 136}, "at 600 K": {"pure": 207, "with_defects": 105}, "with boundaries that limit free paths to 20 nm, at 300 K": {"pure": 39.1, "with_defects": 29.8}, "with boundaries that limit free paths to 100 nm, at 300 K": {"pure": 121, "with_defects": 63.7}, "with boundaries that limit free paths to 1000 nm, at 300 K": {"pure": 305, "with_defects": 97.9}}, "below_which_half_of_the_heat_is_carried_by_relaxation_times_at_300_K": {"frequency_THz": {"pure": 5.8}, "free_path_nm": {"pure": 510}}, "mean_scattering_rates_of_phonons_at_300_K_per_ns": {"2 THz": {"by_the_defects": 2.7, "by_their_mass_alone": 1.5, "by_their_bonds_alone": 0.13, "in_the_pure_crystal": 1.9}, "3 THz": {"by_the_defects": 140, "by_their_mass_alone": 13, "by_their_bonds_alone": 0.91, "in_the_pure_crystal": 8.5}, "4 THz": {"by_the_defects": 240, "by_their_mass_alone": 110, "by_their_bonds_alone": 5.3, "in_the_pure_crystal": 7.4}, "6 THz": {"by_the_defects": 62, "by_their_mass_alone": 270, "by_their_bonds_alone": 280, "in_the_pure_crystal": 22}, "8 THz": {"by_the_defects": 110, "by_their_mass_alone": 80, "by_their_bonds_alone": 110, "in_the_pure_crystal": 28}, "12 THz": {"by_the_defects": 110, "by_their_mass_alone": 73, "by_their_bonds_alone": 110, "in_the_pure_crystal": 91}}}, "lowest_resonance": {"frequency_THz": 3.4}, "the_guest's_neighbours": [{"to": "4 Si", "distance_Å": 2.43, "stretching_constant_eV_per_Å2": 8.4}], "C's_neighbours_in_the_pure_crystal": [{"to": "4 Si", "distance_Å": 1.88, "stretching_constant_eV_per_Å2": 10.5}], "principal_stiffnesses_against_moving_that_atom_alone_eV_per_Å2": {"I": [19.1, 19.1, 19.1], "C in the pure crystal": [26.1, 26.1, 26.1]}}, "PBEsol": {"mean_conductivity_at_300_K_without_free_carriers_W_per_m_K": {"pure": 463, "1e17 per cm³": 459, "1e18 per cm³": 435, "1e19 per cm³": 337, "1e20 per cm³": 148, "1e21 per cm³": 38.1}, "defects_per_cm3_that_lower_it_by": {"a tenth": 2.1e+18, "half": 3.7e+19}, "with_1e20_defects_per_cm3": {"fall_at_300_K_percent": 68, "added_thermal_resistivity_at_300_K_m_K_per_kW": 4.6, "conductivity_at_300_K_with_part_of_the_scattering_W_per_m_K": {"the change of mass alone": 159, "the change of the bonds alone": 224}, "other_conductivities_W_per_m_K": {"at 200 K": {"pure": 892, "with_defects": 185}, "at 400 K": {"pure": 306, "with_defects": 124}, "at 600 K": {"pure": 182, "with_defects": 94.5}, "with boundaries that limit free paths to 20 nm, at 300 K": {"pure": 37.5, "with_defects": 28.6}, "with boundaries that limit free paths to 100 nm, at 300 K": {"pure": 113, "with_defects": 60.6}, "with boundaries that limit free paths to 1000 nm, at 300 K": {"pure": 279, "with_defects": 92.7}}, "below_which_half_of_the_heat_is_carried_by_relaxation_times_at_300_K": {"frequency_THz": {"pure": 5.5}, "free_path_nm": {"pure": 510}}, "mean_scattering_rates_of_phonons_at_300_K_per_ns": {"2 THz": {"by_the_defects": 3.5, "by_their_mass_alone": 1.8, "by_their_bonds_alone": 0.15, "in_the_pure_crystal": 2.6}, "3 THz": {"by_the_defects": 390, "by_their_mass_alone": 16, "by_their_bonds_alone": 1.1, "in_the_pure_crystal": 8.7}, "4 THz": {"by_the_defects": 130, "by_their_mass_alone": 170, "by_their_bonds_alone": 6.9, "in_the_pure_crystal": 7.2}, "6 THz": {"by_the_defects": 61, "by_their_mass_alone": 190, "by_their_bonds_alone": 210, "in_the_pure_crystal": 25}, "8 THz": {"by_the_defects": 110, "by_their_mass_alone": 74, "by_their_bonds_alone": 120, "in_the_pure_crystal": 32}, "12 THz": {"by_the_defects": 110, "by_their_mass_alone": 88, "by_their_bonds_alone": 110, "in_the_pure_crystal": 100}}}, "lowest_resonance": {"frequency_THz": 3.3}, "the_guest's_neighbours": [{"to": "4 Si", "distance_Å": 2.45, "stretching_constant_eV_per_Å2": 8.0}], "C's_neighbours_in_the_pure_crystal": [{"to": "4 Si", "distance_Å": 1.89, "stretching_constant_eV_per_Å2": 10.1}], "principal_stiffnesses_against_moving_that_atom_alone_eV_per_Å2": {"I": [17.6, 17.6, 17.6], "C in the pure crystal": [24.3, 24.3, 24.3]}}}, "agreement": "At 300 K, 1e20 of these defects per cm³ lower the mean conductivity by 67% in r²SCAN, 69% in HSE06 and 68% in PBEsol. So the methods agree closely on the added resistivity, whose largest value is 1.10 times the smallest. Beside that of the C that it replaces, the guest's mean stiffness is 25% lower in r²SCAN, 27% lower in HSE06 and 28% lower in PBEsol. In every method the change of mass alone scatters more than that of the bonds. The lowest resonance is at 3.2 THz in r²SCAN, 3.4 THz in HSE06 and 3.3 THz in PBEsol.", "structure": {"host": {"cell_in_Å": {"r²SCAN": {"a": 4.354}, "HSE06": {"a": 4.344}, "PBEsol": {"a": 4.358}}, "sites_in_r²SCAN": [["Si", "4a", 0.0, 0.0, 0.0], ["C", "4c", 0.25, 0.25, 0.25]], "starting_structure": "a measured one from the Crystallography Open Database"}, "the_guest's_place_in_r²SCAN_as_fractions_of_the_cell": [0.25, 0.25, 0.25], "nearby_atoms_in_r²SCAN_in_Å_from_the_guest_with_x_along_a_and_y_in_the_plane_of_a_and_b": [["I", 0.0, 0.0, 0.0], ["Si", -1.41, -1.41, -1.41], ["Si", 1.41, 1.41, -1.41], ["Si", 1.41, -1.41, 1.41], ["Si", -1.41, 1.41, 1.41], ["C", 2.23, 2.23, 0.01], ["C", -2.23, -2.23, 0.01], ["C", -2.23, 0.01, -2.23], ["C", -0.01, 2.23, -2.23], ["C", 2.23, 0.01, 2.23], ["C", -0.01, -2.23, 2.23], ["C", 2.23, -2.23, -0.01], ["C", 0.01, -2.23, -2.23], ["C", 2.23, -0.01, -2.23], ["C", -2.23, 2.23, -0.01], ["C", -2.23, -0.01, 2.23], ["C", 0.01, 2.23, 2.23]]}, "notes": {"on all the methods": ["These values are for this defect alone, spread at random, with no clusters or precipitates. The higher concentrations may be far more than the crystal can dissolve.", "A charged defect comes with free carriers or with other defects that balance its charge, and their own scattering is left out, as is any heat that carriers conduct. For a shallow dopant, the free carriers can scatter more than the dopant does.", "The charge's pull on the ions is included only within the supercell. In 16 tests in r²SCAN, carrying it on to 11 Å by Coulomb's law typically raised the added resistivity by about 10% (from −4 to +21%), so it's probably a little low here, unless other charges screen that pull. The rates at the lowest frequencies typically rose by half, and at most nearly threefold, while some others fell. In 56 more tests it moved the lowest resonance by over 10% in about a tenth, and at most by a factor of two.", "Spin–orbit coupling is left out.", "In r²SCAN, the added resistivity at 1e20 per cm³ changes by 7.4% without the finest mesh of wavevectors, by relaxation times.", "In the small supercell, one k-point leaves a force of up to 0.16 eV/Å in r²SCAN on the structure that was relaxed with several. So the defect feels its periodic images strongly there, and the other methods' differences from r²SCAN are less sure.", "The pure crystal's own force constants and scattering rates were calculated once beforehand, in 93 core-hours, which the runs below leave out.", "VASP prints its BRMIX warning once in a charged cell's first, rough run, since that starts from neutral atoms' density. That one is harmless."], "on r²SCAN": ["Left free, it lost some of the symmetry of r²SCAN's structure in the small supercell, but gained only 4 meV by that. The single k-point lacks that symmetry too and is the likely cause, so it was relaxed again with the symmetry held, and that is the structure used."]}, "run_times": ["r²SCAN relaxation in VASP, 3 runs (64 to 216 atoms): 281 to 811 s each on 32 vCPUs (AMD EPYC, Intel Xeon).", "r²SCAN relaxation in VASP (64 atoms): 49 s on 16 vCPUs (AMD EPYC).", "r²SCAN force constants in VASP (64 atoms): 496 s on 16 vCPUs (AMD EPYC).", "the change in the force constants, and the supercell's stability, 4 runs: 2 s each on 4 vCPUs (AMD EPYC, Intel Xeon).", "r²SCAN force constants in VASP, 3 runs (216 atoms): 675 to 985 s each on 32 vCPUs (AMD EPYC, Intel Xeon).", "the T-matrix, and the Boltzmann equation in phono3py, 3 runs: 307 to 424 s each on 16 vCPUs (AMD EPYC, Intel Xeon).", "the scattering's phase shifts, for any resonances, 3 runs: 75 to 97 s each on 16 vCPUs (Intel Xeon).", "HSE06 relaxation in VASP (64 atoms): 180 s on 16 vCPUs (Intel Xeon).", "HSE06 force constants in VASP (64 atoms): 774 s on 16 vCPUs (Intel Xeon).", "PBEsol relaxation in VASP (64 atoms): 76 s on 16 vCPUs (Intel Xeon).", "PBEsol force constants in VASP (64 atoms): 173 s on 16 vCPUs (AMD EPYC)."]}